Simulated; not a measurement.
{"formula": "Ce2Al3Ge4", "space_group": "Cmce", "property": "orbital make-up of the electronic states", "method": {"name": "r²SCAN, with Löwdin's projections of the states", "program": "our DFT code", "known_error": "In our tests on 61 crystals, our DFT code and VASP agreed within 0.05 eV on a centre and 1 point on a share nine times in ten, but another choice of orbitals often changes a share by 10 to 60% of itself, and typically moves a centre by 0.1 eV, or by 0.3 for an early metal's d and 0.7 for a metal's p."}, "notes": ["Our DFT code projects the states on free atoms' orbitals, made orthogonal by Löwdin's method, and our own script averages over energy, so counts and shares are approximate.", "A shell's centre is the mean energy of the middle 80% of its filled states, over all its element's atoms, and its marks are the means around their 10% and 90% points. Its count includes its share of the bonds, so a formally empty shell has one too.", "Energies are from the Fermi level, and states are counted down to −12 eV, or −17 for Ce 5d, Al 3p, Ge 4s and Ge 4p. A shell may have gaps between its marks, so its centre is a mean and needn't be a level. Weight in a distant band can pull a mark far out, and the centre too.", "Densities of states are of both spins, and are converged to about 5%, except beside narrow peaks and in dips. Those at the Fermi level are averaged over about 0.1 eV, so beside a steep edge they take in its tail.", "The rest of the states lies in shells that aren't named, such as most elements' outer s, or in no orbital, as between the atoms. Most metals' empty p shells aren't projected on, so their neighbours' counts and shares take in part of that weight.", "The d shell of Ce is wide enough to take in part of the neighbours' states, so its weight in the filled states and at the Fermi level can be too high.", "These states are calculated without spin–orbit coupling, which would split Ce 4f.", "The remaining notes are on the crystal's structure and ground state.", "r²SCAN leaves the 4f electron of trivalent Ce at the Fermi level, which can make an insulator a metal. A partly filled 4f shell has several states in r²SCAN, and a calculation can end in one that is up to 0.1 eV per atom above the lowest.", "r²SCAN can give a metal moments that are too large, or that the real one lacks, and can choose the wrong order."], "caution": "The crystal's structure or ground state is in some doubt; see the notes after the results.", "structure": {"cell": {"a": 6.1, "b": 15.033, "c": 7.931}, "sites": [["Ce", "8f", 0, 0.1128, 0.4181], ["Al", "4a", 0, 0, 0], ["Al", "8e", 0.25, 0.284, 0.25], ["Ge", "8e", 0.25, 0.4514, 0.25], ["Ge", "8f", 0, 0.187, 0.0528]], "relaxed_in": "r²SCAN", "starting_structure": "a calculated one from the Materials Project"}, "values": {"filled_shells": {"Ce 5d": {"electrons_per_atom": 2.2, "centre_eV": -3.29, "lower_mark_eV": -8.6, "upper_mark_eV": -0.8}, "Ce 4f": {"electrons_per_atom": 1.2, "centre_eV": -0.5, "lower_mark_eV": -1.9, "upper_mark_eV": -0.2}, "Al 3p": {"electrons_per_atom": 1.8, "centre_eV": -4.86, "lower_mark_eV": -10.1, "upper_mark_eV": -1.7}, "Ge 4s": {"electrons_per_atom": 1.3, "centre_eV": -8.76, "lower_mark_eV": -10.9, "upper_mark_eV": -3.5}, "Ge 4p": {"electrons_per_atom": 2.8, "centre_eV": -3.23, "lower_mark_eV": -6.7, "upper_mark_eV": -1.1}}, "states_at_the_fermi_level_per_eV_per_atom": 0.38, "mean_states_per_eV_per_atom_in_ranges_from_the_fermi_level": {"−1.5 to 0 eV": 0.42, "−0.3 to 0 eV": 0.42, "0 to 0.3 eV": 0.59, "0 to 1.5 eV": 1.55}, "shares_at_the_fermi_level_percent": {"Ce 4f": 34, "Ce 5d": 24, "Ge 4p": 16, "Al 3p": 11, "Ge 4s": 4, "the rest": 11}, "states_at_the_fermi_level_per_eV_per_atom_of_its_element": {"Ce 5d": 0.4, "Ce 4f": 0.58, "Al 3p": 0.13, "Ge 4s": 0.034, "Ge 4p": 0.14}}, "ground_state": {"method": "r²SCAN", "program": "our DFT code", "energy_above_hull_meV_per_atom": 24, "magnetic_order": "ferromagnetic", "kind_of_order_is_decided_in_this_method": false}, "notes_on_the_results": {"notes": ["Within 1.5 eV of the Fermi level the density of states, per eV and atom and averaged over about 0.1 eV, is highest (3.29) at the upper end of that range. Within 1.5 eV of the Fermi level it is lowest (0.26) at −0.70 eV.", "The remaining notes are on the crystal's structure and ground state.", "The magnetic order is undecided, since the lowest states are too close to rank with confidence."]}, "run_times": {"this_property": ["Our DFT code, r²SCAN single point with density of states (18 atoms, 245 k-points, 1,296-point k-mesh for the density of states, spin-polarised): 7.8 min on 16 vCPUs (Intel Xeon)."]}}